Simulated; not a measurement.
{"formula": "Sc5Ni4Pt", "space_group": "P4/mmm", "property": "relaxed structure and formation energy", "method": {"name": "r²SCAN", "program": "dft", "known_error": "On alloys and other crystals with few anions or none in our tests, it missed measured formation enthalpies by 0.05 eV per atom and volumes by 1.5% on average. Its competing phases and elements may have used any of our builds. Put on one zero, their energies agreed within 0.13 meV per atom in nine of ten, but about one magnetic run in fifty ended in another state."}, "notes": ["A learned potential took the relaxation's first steps, and DFT finished it. No distortion of lower symmetry was looked for, except any that an order of spins or orbitals brings, so the crystal may be unstable against one.", "The values with spin–orbit coupling rest on a further run, with no atom moved. All the others leave it out.", "The hull is built from a list of measured and predicted phases of these elements, in the same method. Most of those were relaxed by a learned potential and then loosely by DFT, which in a few left the potential's cell as it was.", "In our tests the cohesive energies of 22 transition metals missed by 0.4 eV per atom on average, and a compound carries its elements' errors in proportion.", "The states at the Fermi level are averaged over about 0.1 eV.", "A label such as Sc1 counts that element's sites, in the structure's order.", "The formation energy is relative to hcp Sc (ferromagnetic in r²SCAN, unlike the real metal; the moments lower that metal by about 40 meV per Sc atom), ferromagnetic fcc Ni and fcc Pt.", "Our list of phases has no other structure of this formula, so none was compared."], "values": {"formation_energy_eV_per_atom": -0.632, "energy_above_hull_meV_per_atom": 15, "cohesive_energy_eV_per_atom": 5.08, "band_gap_eV": 0.0, "states_at_fermi_level_per_eV_per_atom": 0.63, "unenhanced_sommerfeld_coefficient_mJ_per_K2_per_mol_of_atoms": 1.49, "density_g_per_cm3": 6.78, "volume_Å3_per_atom": 16.03, "magnetic_order": "none", "formation_energy_with_spin_orbit_eV_per_atom": -0.627, "band_gap_with_spin_orbit_eV": 0.0, "states_at_fermi_level_with_spin_orbit_per_eV_per_atom": 0.63, "dimensions_of_bonding": 3, "is_polar": false, "nearest_neighbours_Å": {"Sc–Ni": 2.73, "Sc–Pt": 2.82}, "neighbours": {"Sc1": "8 Ni at 2.73 Å and 6 Sc (2 at 3.13 and 4 at 3.17 Å)", "Sc2": "8 Ni at 2.74 Å and 6 Sc (2 at 3.13 and 4 at 3.17 Å)", "Sc3": "4 Ni at 2.73 Å, 4 Pt at 2.82 Å and 6 Sc (1 at 3.13, 4 at 3.17 and 1 at 3.40 Å)", "Ni1": "8 Sc (4 at 2.73 and 4 at 2.74 Å) and 6 Ni (1 at 3.11, 1 at 3.14 and 4 at 3.17 Å)", "Ni2": "8 Sc (4 at 2.73 and 4 at 2.74 Å), 5 Ni (1 at 3.14 and 4 at 3.17 Å) and 1 Pt at 3.26 Å", "Pt": "8 Sc at 2.82 Å, 4 Pt at 3.17 Å and 2 Ni at 3.26 Å"}, "lowest_mixture_of_other_formulas": [{"formula": "ScNi", "space_group": "Pm-3m", "share_of_atoms": 0.4, "formation_energy_eV_per_atom": -0.466, "structure_is_from": "the Materials Project"}, {"formula": "ScNi2", "space_group": "Fd-3m", "share_of_atoms": 0.3, "formation_energy_eV_per_atom": -0.488, "structure_is_from": "the Materials Project"}, {"formula": "Sc2Pt", "space_group": "Pnma", "share_of_atoms": 0.3, "formation_energy_eV_per_atom": -1.047, "structure_is_from": "the Materials Project"}], "energy_above_that_mixture_meV_per_atom": 15}, "structure": {"cell": {"a": 3.175, "c": 15.905}, "sites": [["Sc", "1a", 0, 0, 0], ["Sc", "2g", 0, 0, 0.1965], ["Sc", "2g", 0, 0, 0.3932], ["Ni", "2h", 0.5, 0.5, 0.0978], ["Ni", "2h", 0.5, 0.5, 0.2952], ["Pt", "1d", 0.5, 0.5, 0.5]], "relaxed_in": "r²SCAN", "before_relaxation": {"source": "a calculated one from the Alexandria database", "space_group": "P4/mmm", "cell": {"a": 3.176, "c": 16.243}, "sites": [["Sc", "1a", 0, 0, 0], ["Sc", "2g", 0, 0, 0.1969], ["Sc", "2g", 0, 0, 0.3943], ["Ni", "2h", 0.5, 0.5, 0.0983], ["Ni", "2h", 0.5, 0.5, 0.2958], ["Pt", "1d", 0.5, 0.5, 0.5]]}}, "notes_on_the_results": {"notes": ["The relaxed crystal is itself among the listed phases, one from Alexandria.", "No lower state came from starting with parallel or opposed spins."]}, "run_times": {"relaxation_and_ground_state": ["The learned potential PET-OMat, first guess at the structure, which DFT may not use (10 atoms): 10 s on 4 vCPUs (Intel Xeon).", "r²SCAN single point, 9 runs (10 atoms): from 14 s (256 k-points, light settings) to 37 s (256 k-points, spin-polarised, light settings) on 4 vCPUs (AMD EPYC), summing to 3.6 min.", "r²SCAN single point, 2 runs (20 atoms, 128 k-points, spin-polarised, light settings): 14 to 17 s each on 16 vCPUs (AMD EPYC).", "r²SCAN relaxation, 2 runs (10 atoms, 4 steps): 6 s (288 k-points) and 15 s (576 k-points) on 16 vCPUs (AMD EPYC).", "r²SCAN single point with band energies (10 atoms, 288 k-points, bands at 162 k-points): 12 s on 16 vCPUs (AMD EPYC).", "r²SCAN single point with density of states (10 atoms, 162 k-points, 1,296-point k-mesh for the density of states): 18 s on 4 vCPUs (AMD EPYC).", "r²SCAN+SOC single point with density of states (10 atoms, 162 k-points, 1,296-point k-mesh for the density of states): 32 s on 16 vCPUs (AMD EPYC).", "Together these used 42 vCPU-minutes."]}}